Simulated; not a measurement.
{"formula": "Sr2GeSe2S2", "space_group": "Ama2", "property": "second-order optical susceptibility", "method": {"name": "r²SCAN perturbation theory to third order, for the electrons at low frequency with the ions held, on the structure from r²SCAN+rVV10", "program": "The DFT code, with our own scripts for the figures over directions", "known_error": "In our tests on 17 crystals with gaps over 1.5 eV in r²SCAN, a main entry was typically 15% from the one measured with infrared light and at worst 3 times it, in NaNO₂, and small entries were far rougher."}, "notes": ["The response has local fields but no excitons, and keeps r²SCAN's own gap, which is about 2.6 eV on its k-mesh, though a mesh can miss the band edges.", "d is half of χ⁽²⁾, in Voigt's notation with x, y and z along a, b and c. Symmetry, and Kleinman's at low frequency, gives the entries that aren't listed, and all change sign in the inverted crystal.", "A powder's d is Kurtz and Perry's root mean square over orientations, which ignores phase matching. The largest d is a size, without its sign.", "Miller's ratio is the powder's d over the cube of the mean linear susceptibility.", "The remaining notes are on the crystal's structure and ground state.", "The gap in r²SCAN+rVV10 is typically 20 to 30% too narrow, by our tests."], "values": {"powder_d_pm_per_V": 13.8, "largest_d_with_pump_and_harmonic_polarised_alike_pm_per_V": 19.6, "light_polarised_for_that_d": "at θ = 52° from z and φ = 90° from x", "d_pm_per_V": {"d31": 16.2, "d32": -15.9, "d33": -5.9}, "refractive_indices_for_light_polarised": {"along a": 2.309, "along b": 2.195, "along c": 2.309}, "miller_ratio_pm_per_V": 0.191}, "structure": {"cell": {"a": 10.034, "b": 10.278, "c": 7.245}, "sites": [["Sr", "4a", 0, 0, 0], ["Sr", "4b", 0.25, 0.1815, 0.4553], ["Ge", "4b", 0.25, 0.2818, 0.9604], ["Se", "8c", 0.0583, 0.2917, 0.1479], ["S", "4b", 0.25, 0.0867, 0.8275], ["S", "4b", 0.25, 0.4295, 0.7341]], "relaxed_in": "r²SCAN+rVV10", "starting_structure": "a calculated one, made by putting other elements into a structure from the Materials Project or the Crystallography Open Database and relaxing it with the learned potential PET-OMat"}, "ground_state": {"method": "r²SCAN+rVV10", "program": "dft", "energy_above_hull_meV_per_atom": 0, "magnetic_order": "none"}, "run_times": {"this_property": ["r²SCAN DFPT Raman tensors and χ⁽²⁾ with their ground state (14 atoms, 48 k-points, further k-points of its own for the field's response): 3.3 min on 16 vCPUs (AMD EPYC)."]}}